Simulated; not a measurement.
{"formula": "Mn2Ir5GeB2", "space_group": "P4/mbm", "property": "magnetic ground state among collinear orders", "method": {"name": "r²SCAN", "program": "dft", "known_error": "On metals of V to Ni other than oxides and halides in our tests, it told rightly whether a magnet has a net moment or is an antiferromagnet in 82 of 96, made strong magnets' net moments 14% too large on average, and gave moments to 13 of 22 that have no magnetic order. Its competing phases and elements may have used any of our builds. Put on one zero, their energies agreed within 0.13 meV per atom in nine of ten, but about one magnetic run in fifty ended in another state."}, "notes": ["The moments are spins alone, and a site's is that within a sphere whose radius is about 0.4 of its atom's shortest bond.", "The values with spin–orbit coupling rest on a further run, with no atom moved and the spins started along c. All the others leave it out.", "Plain r²SCAN's moments in the antiferromagnetic metals that we tested were about right where the measured ones are large, but 1 to 2 μB too high where those are about 2 μB or less. Plain r²SCAN also gives moments, small or large, to many metals that have no magnetic order."], "caution": "Some of these results are doubtful; see the notes after them.", "structure": {"cell": {"a": 9.387, "c": 2.903}, "sites": [["Mn", "4g", 0.1759, 0.6759, 0], ["Ir", "2c", 0, 0.5, 0.5], ["Ir", "8j", 0.0724, 0.2126, 0.5], ["Ge", "2a", 0, 0, 0], ["B", "4g", 0.3745, 0.8745, 0]], "relaxed_in": "r²SCAN", "starting_structure": "a calculated one from the Alexandria database"}, "values": {"magnetic_order": "antiferromagnetic", "kind_of_order_is_decided_in_this_method": true, "net_moment_μB_per_formula_unit": 0.0, "site_moments_μB": {"Mn": [4.1, -4.1]}, "with_spin_orbit": {"sizes_of_spin_moments_μB": {"Mn": 4.1}}, "without_it_on_the_same_k_points": {"sizes_of_spin_moments_μB": {"Mn": 4.1}}, "list_of_orders": [{"order": "the ground state's order (spins opposed in all of the Mn–Mn pairs at 2.92 Å, none at 4.66 Å, none at 4.89 Å and none at 6.92 Å)", "energy_meV_per_magnetic_atom": -86}, {"order": "spins opposed in all of the Mn–Mn pairs at 2.92 Å, none at 4.66 Å, half at 4.89 Å and all at 6.92 Å", "energy_meV_per_magnetic_atom": -38}, {"order": "spins opposed in none of the Mn–Mn pairs at 2.92 Å, none at 4.66 Å, all at 4.89 Å and none at 6.92 Å", "energy_meV_per_magnetic_atom": -25}, {"order": "spins opposed in none of the Mn–Mn pairs at 2.92 Å, all at 4.66 Å, half at 4.89 Å and all at 6.92 Å", "energy_meV_per_magnetic_atom": -25}, {"order": "parallel spins", "energy_meV_per_magnetic_atom": 0}]}, "ground_state": {"method": "r²SCAN", "program": "dft", "energy_above_hull_meV_per_atom": 0}, "notes_on_the_results": {"notes": ["By their coarse meshes of k-points, the list's energies can be several meV off.", "Spins are opposed in all of the Mn–Mn pairs at 2.90 Å. The spins form alternating (001) layers, 2.9 Å apart.", "This is the lowest state found from 11 collinear starts. The list's distances and energies, per Mn, are from rougher runs with fewer k-points, on the structure relaxed from parallel spins. With the two compared states relaxed and with the full k-points, this state lies 88 meV per Mn below parallel spins. The list leaves out further states, from −23 up."]}}